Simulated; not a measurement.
{"formula": "SrZnF4", "space_group": "I4_1/a", "property": "large polarons", "method": {"name": "r²SCAN, by Fröhlich's model and Feynman's solution of it, from the band masses, the Born charges and the vibrations at Γ", "program": "dft", "known_error": "In our tests on six simple semiconductors and halides, the electrons' coupling lay within 20% of the value that follows from measurements in five (listed by Devreese, arXiv:cond-mat/0004497) and was half of it in CuCl (whose measured phonon we took from memory), and holes, edges of d or f bands and compounds of Pb, Bi or Po weren't tested."}, "notes": ["Masses are in electron masses, at the polar phonons' energy from each band edge, and α is the Fröhlich coupling. The model leaves out short-range forces, which can trap a carrier whatever its α.", "Here k is in the reciprocal vectors of the cell that is given.", "The remaining notes are on the crystal's structure and ground state.", "The gap of a halide in r²SCAN is typically 25 to 35% too narrow, by our tests."], "structure": {"origin_choice": 2, "cell": {"a": 5.445, "c": 11.635}, "sites": [["Sr", "4a", 0, 0.25, 0.125], ["Zn", "4b", 0, 0.25, 0.625], ["F", "16f", 0.1638, -0.0036, 0.7103]], "relaxed_in": "r²SCAN", "starting_structure": "a measured one from the Crystallography Open Database"}, "values": {"electron_frohlich_coupling": 5.34, "electron_polaron_binding_meV": 210, "electron_polaron_mass_m_e": 2.6, "hole_frohlich_coupling": 17.0, "hole_polaron_binding_meV": null, "hole_polaron_mass_m_e": null, "mean_longitudinal_polar_phonon_meV": 36}, "ground_state": {"method": "r²SCAN", "program": "dft", "energy_above_hull_meV_per_atom": 17, "magnetic_order": "none"}, "notes_on_the_results": {"notes": ["ε∞ is 2.22 and ε₀ is 10.4, and 1/ε∞ − 1/ε₀, as a mean over directions, is 0.354. The longitudinal polar modes that screen most lie between 15 and 62 meV. One mean stands for them only roughly.", "Electrons, at Γ: the conductivity mass is 0.56, and α uses ⟨√m⟩² = 0.56. Summed over the polar modes, α is 5.34, and with a mean phonon of 36 meV the length √(ħ/2mω) is 13.7 Å. The polaron is bound by 210 meV, and its mass is 2.6.", "Holes, at Γ: the conductivity mass is 5.2, and α uses ⟨√m⟩² = 5.6. Summed over the polar modes, α is 17.05, and with a mean phonon of 36 meV the length √(ħ/2mω) is 4.3 Å. The polaron is bound by 1210 meV, and its mass is 11000. With the band's anisotropy, the coupling is taken to add to the polaron's mass as α = 18.81 would in a round band. By direction and band, the masses run from about 2.4 to 8.1 or more, so one mass stands for them only roughly. The polaron's binding and mass count as no value, since so strongly coupled a carrier may well trap itself and hop, which a large polaron's model doesn't describe. Another valley at a point near k = (0.16, 0.53, 0), 0.07 eV further from the gap, is left out."]}, "run_times": {"this_property": ["r²SCAN DFPT Γ-point phonons, permittivity and Born charges with their ground state (12 atoms, 75 k-points, 75-point k-mesh for the density and further k-points of its own for the field's response): 16 s on 16 vCPUs (AMD EPYC).", "r²SCAN single point with band energies, 4 runs (12 atoms, 75 k-points): from 7 s (bands at 10 k-points) to 13 s (bands at 49 k-points) on 4 vCPUs (AMD EPYC), summing to 37 s.", "Together these used 6.7 vCPU-minutes."]}}